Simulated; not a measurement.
{"step": "CH3C(C)C(CC)CHCHCC* → CH3C(C)C(C)CHCHCC* + C*", "face": "Ru(0001)", "about": "Part of a network of reactions for the thermal atomic layer deposition of Ru on itself. The slab was cut from the crystal at rev-vdW-DF2's lattice (a = 2.711, c = 4.276 Å), and is 6.4 Å thick, with its lowest 50% of atoms held. In rev-vdW-DF2's tests of this slab with Cl, CO and an adatom, a finer k-mesh than the energies' moved an energy of adsorption by up to 0.01 eV (0.5%), a wider cell (where the site was the same) by 0.01 eV (0.6%), and more held layers by 0.07 eV (3.3%), where the percentages are of those energies' mean size.", "method": "Plane-wave PAW DFT in our DFT code. rev-vdW-DF2 made the structures and vibrations, from starts that learned potentials proposed, and r²SCAN+rVV10, optB88-vdW and RPBE are single points on those structures. optB88-vdW is close kin to rev-vdW-DF2, so their agreement shows little, and RPBE has no dispersion, so it binds large fragments too weakly. A star marks what is adsorbed. Each fragment is alone in its cell on a clean face, where a film that grows is crowded and rough. Energies are electronic, with no zero-point energy unless they say so. The slab is Ru100, with its lowest 50 atoms held, in a cell of 1.59 nm² by 25 Å, with a dipole correction. Its k-mesh is 2×2 shifted for structures and 3×3 shifted for energies, which are extrapolated from a Gaussian smearing of 0.2 eV. Each energy had a search for lower electronic states. rev-vdW-DF2's also tested for a magnet, and the other methods have spin only where it found one. Wavenumbers are with the slab held still, so by the reduced mass the stretch of a bond to one of its atoms is too low, by up to about half where that atom is much the lighter. Reactants and products are each at their lowest found, and apart, from runs that aren't among those timed here. Atoms count as bonded within 1.22 times the sum of their covalent radii plus 0.1 Å, and hollows of different stacking aren't told apart.", "search": "The learned potential PET-MAD began 18 scans and 40 guesses with the bonds half made, and refined the lowest, which it also tried at 24 other places. Another learned potential climbed from 32 copies of the lowest tops. DFT tried 4 of the lowest paths, and a lower one may exist. Moves between sites and conformers are taken to be faster than the step. One calculator jumped between all these structures, which is the likely cause of any warning on its trajectory's energy.", "known_errors": ["Against 15 barriers of small molecules on Ru, Rh, Ir and NiAl, derived from measurements (three are those of functionals that match molecular beams, one of them RPBE), the mean absolute error was 0.41 eV (46% of the mean size) in rev-vdW-DF2, 0.50 (55%) in r²SCAN+rVV10, 0.35 (39%) in optB88-vdW and 0.16 (18%) in RPBE. On average rev-vdW-DF2 put the 7 from the gas 0.56 eV (77%) too low, the 5 splittings on the surface 0.29 eV (31%) too low and the 3 recombinations 0.28 eV (22%) too high. In rev-vdW-DF2, 29 differences between them of over 0.2 eV (0.87 on average) were 58% off, and 86% had the right sign. So rev-vdW-DF2 missed our pass mark (0.2 eV and 25%, with differences under 50% off and 85% right in sign). RPBE met it. Trends between faces are barely tested. No measured case had a halogen, a precursor or a large ligand, or was on Mo or a silicide.", "A random 162 steps were searched again on PET-MAD alone, about three times as hard and from another seed. In rev-vdW-DF2 its top was over 0.1 eV lower (about 14% of a typical barrier) in 24, and that much higher in 11. Only 10 of the lower ones were converged saddles that lead to the products, and those were at most 0.5 eV lower.", "As a test of the program alone, VASP made r²SCAN+rVV10 single points on the same structures for 1099 steps of smaller fragments without spin. Its barriers differed from our DFT code's by a mean 0.004 eV (0.6% of their mean size), and by at most 0.03."], "outcome": "The top is a saddle that was converged on DFT's forces, with a negative curvature along its mode. DFT relaxations from its two sides gave the structures before and after it. Those could stop at 0.05 eV/Å, so either may be a shelf and no true minimum.", "top_above_the_reactants_eV": {"rev-vdW-DF2": 1.05, "r²SCAN+rVV10": 1.18, "optB88-vdW": 0.87, "RPBE": 0.55, "range": "0.63 eV, 69% of their mean size (0.31 eV without RPBE)"}, "reaction_energy_eV": {"rev-vdW-DF2": -0.53, "r²SCAN+rVV10": -0.59, "optB88-vdW": -0.6, "RPBE": -0.79, "range": "0.26 eV, 41% of their mean size (0.07 eV without RPBE)", "signs": "agree"}, "rates": {"about": "By transition-state theory, at kT/h over the highest in free energy of the top and the two sides, with no tunnelling, diffusion or count of equivalent paths. Where two fragments meet, a constant is per site, and is to be multiplied by both coverages. The adsorbate's atoms vibrate harmonically on a rigid slab, with imaginary modes and those under 50 cm⁻¹ raised to that, which understates the entropy of what is loosely bound.", "°C": [200, 300, 400], "forward": {"rev-vdW-DF2_zero_point_change_to_the_top_eV": 0.0, "rev-vdW-DF2_prefactor_over_the_top_at_300_°C_per_s": "1.8e+13", "log10_rate_constant_per_s": {"rev-vdW-DF2": [2.1, 4.1, 5.5], "r²SCAN+rVV10": [0.7, 2.9, 4.5], "optB88-vdW": [4.0, 5.7, 6.8], "RPBE": [7.4, 8.5, 9.2], "range": [6.7, 5.6, 4.7], "range_without_RPBE": [3.3, 2.8, 2.3]}}, "backward": {"rev-vdW-DF2_zero_point_change_to_the_top_eV": 0.0, "rev-vdW-DF2_prefactor_over_the_top_at_300_°C_per_s": "1.6e+13", "log10_rate_constant_per_s": {"rev-vdW-DF2": [-3.6, -0.6, 1.4], "r²SCAN+rVV10": [-5.7, -2.3, 0.0], "optB88-vdW": [-2.5, 0.3, 2.2], "RPBE": [-1.1, 1.5, 3.2], "range": [4.6, 3.8, 3.2], "range_without_RPBE": [3.2, 2.6, 2.2]}}}, "in_rev-vdW-DF2": {"apart": {"CH3C(C)C(CC)CHCHCC*": "C to 3 Ru (×5); C to 1 Ru (×4)", "C*": "C to 3 Ru", "CH3C(C)C(C)CHCHCC*": "C to 3 Ru (×3); C to 2 Ru; C to 1 Ru (×2)"}, "along_the_path": {"before": {"eV_against_the_top_on_the_structures_mesh": -0.57, "parting_C8–C9_Å": 1.45, "bonded": "C to 3 Ru (×3); C to 1 Ru; C to 2 Ru"}, "top": {"eV_against_the_top_on_the_structures_mesh": 0.0, "parting_C8–C9_Å": 1.97, "bonded": "C to 3 Ru (×3); C to 1 Ru; C to 2 Ru"}, "after": {"eV_against_the_top_on_the_structures_mesh": -1.03, "parting_C8–C9_Å": 2.9, "bonded": "C to 3 Ru (×4); C to 2 Ru; C to 1 Ru (×2)"}}, "at_the_top": {"bonds_to_the_slab_Å": {"C1–Ru(s)": [1.95, 2.06, 2.22], "C2–Ru(s)": [2.06], "C8–Ru(s)": [1.95, 1.97], "C9–Ru(s)": [1.91, 1.96, 2.05], "C11–Ru(s)": [2.05, 2.05, 2.08]}, "own_bonds_Å": {"C1–C2": 1.35, "C2–C3": 1.4, "C3–C5": 1.39, "C5–C7": 1.42, "C7–C8": 1.43, "C7–C10": 1.44, "C10–C11": 1.42, "C10–C12": 1.5}, "bader_charge_e": -1.7, "bader_charges_e": {"C1": -0.44, "C2": -0.22, "C3": 0.04, "C5": 0.0, "C7": 0.02, "C8": -0.29, "C9": -0.55, "C10": 0.02, "C11": -0.49, "C12": 0.03}, "work_function_eV": {"clean": 5.29, "with_it": 4.67}, "d_band_centre_of_the_bonded_atoms_when_clean_eV": -1.46, "largest_move_of_a_slab_atom_Å": 0.45, "wavenumbers_cm-1": "378i 72 89 116 174 223 257 302 330 341 375 397 400 422 479 496 515 571 583 598 629 674 723 767 890 913 968 986 991 1103 1149 1250 1293 1319 1347 1387 1419 1423 1456 1567 2932 2980 3031 3063 3085", "structure_Å": "C1 0.00 0.00 1.40; C2 -0.41 1.00 2.22; C3 -0.92 1.31 3.49; H4 -0.88 0.53 4.25; C5 -1.58 2.50 3.76; H6 -2.09 2.61 4.73; C7 -1.71 3.51 2.78; C8 -0.93 3.40 1.59; C9 0.04 5.05 1.14; C10 -2.72 4.54 2.66; C11 -2.84 5.05 1.34; C12 -3.59 4.97 3.79; H13 -2.98 5.42 4.60; H14 -4.32 5.72 3.45; H15 -4.14 4.12 4.23; Ru(s) -1.50 -0.47 0.08; Ru(s) 1.35 -0.47 0.07; Ru(s) -0.15 2.00 0.44; Ru(s) -1.47 4.32 -0.04; Ru(s) 1.37 4.21 0.06; Ru(s) -0.08 6.70 0.10; Ru(s) -4.23 4.25 0.06; Ru(s) -2.86 6.68 0.10"}}, "notes": ["Whatever has over nine atoms other than H is in a wider cell than the rest. Each energy is taken against its own cell's clean slab."], "run_times": ["a search for a fragment's poses with the learned potential PET-MAD (115 atoms): 1,230 s on 16 vCPUs (AMD EPYC).", "a search for a step's saddles with the learned potential PET-MAD (115 atoms): 1,096 s on 16 vCPUs (AMD EPYC).", "rev-vdW-DF2 search for a saddle and its ends in our DFT code, with the learned potential PET-MAD choosing the steps, 2 runs (115 atoms): 1,359 to 2,037 s each on 16 vCPUs (AMD EPYC).", "rev-vdW-DF2 relaxation of a slab in our DFT code (100 atoms): 82 s on 16 vCPUs (AMD EPYC).", "rev-vdW-DF2 single point on a slab in our DFT code, with a search for lower electronic states, 3 runs (100 to 115 atoms): 47 to 1,107 s each on 16 vCPUs (AMD EPYC).", "r²SCAN+rVV10 single point on a slab in our DFT code, with a search for lower electronic states, 2 runs (100 to 115 atoms): 266 to 491 s each on 16 vCPUs (AMD EPYC).", "optB88-vdW single point on a slab in our DFT code, with a search for lower electronic states, 2 runs (100 to 115 atoms): 78 to 159 s each on 16 vCPUs (AMD EPYC).", "RPBE single point on a slab in our DFT code, with a search for lower electronic states, 2 runs (100 to 115 atoms): 54 to 113 s each on 16 vCPUs (AMD EPYC).", "searches for saddles and their ends with a learned potential, and not DFT (115 atoms): 21 s on one shared H100.", "rev-vdW-DF2 force constants of an adsorbate by finite differences in our DFT code, 3 runs (115 atoms): 1,390 to 1,626 s each on 16 vCPUs (AMD EPYC)."]}